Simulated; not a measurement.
{"material": "Ge/AlAs₀.₁₈₇₅P₀.₈₁₂₅ on Si₀.₀₆₂₅Ge₀.₉₃₇₅(110)", "family": "junctions between semiconductors of different families", "design": {"substrate": "Si0.0625Ge0.9375", "face": "110", "first": "Ge", "second": "AlAs0.1875P0.8125"}, "junction": "Ge/AlAs₀.₁₈₇₅P₀.₈₁₂₅ on Si₀.₀₆₂₅Ge₀.₉₃₇₅(110)", "substrate": "Si0.0625Ge0.9375", "face": "110", "method": "VASP. Each layer is strained to the substrate's lattice and relaxed in r²SCAN+rVV10. Its band edges are HSE06's, plus the shift that spin–orbit coupling gives the valence edge in r²SCAN. A superlattice of the two, relaxed in r²SCAN, lines them up. An alloy's conduction edge is the centre of its lowest unfolded valley. Its valence edge comes from the centre of its cell's three top levels, split again by the standard three-band formula, with its parents' calculated splitting under this strain and the cell's own strength of spin–orbit coupling.", "check_against_measurements": {"summary": "Against 14 measured junctions between families, the barrier for holes missed by 0.38 eV on average and by up to 0.75. Ten have germanium or its tin alloy as one side, six of them from one laboratory, and all ten steps came out too large in size. Only two join a III–V to a II–VI, and both came out about 0.2 eV too small. The other two, with silicon and copper chloride, came out 0.6 eV too small, and silicon-rich layers were left out of these rules after that was seen. Ten were measured on (001), where the offset depends on the interface's make-up, and all were calculated on (110). Barriers for electrons missed by 0.34 on average, their changes were no better than predicting none, and the gaps weren't scored.", "properties": {"barrier for holes": {"bar": "missed, with values 0.38 eV off on average against a bar of 0.34, though its error in a change is 0.17 where predicting no change has 0.49", "least_change_taken_as_resolved": "0.65 eV"}}, "failed": {"barrier for electrons": "an error in a change of 0.34 eV, against a bar of 0.17 and 0.33 for predicting no change"}}, "limits": "The atoms are at rest and the interfaces abrupt. Each layer is taken as coherent and uniform, whether or not it could be grown so. This method's gaps are mostly too small, by up to about 0.3 eV in cubic III–V compounds, 0.5 in cubic II–VI ones and 0.9 in ZnO, so it can close a narrow gap that is really open. Real interfaces between families mix and dope each other, which is left out. Against the centre of the top levels in cells of 256 atoms, in r²SCAN without spin–orbit coupling, an alloy's valence edge was mostly within 0.04 eV, but up to 0.12 too low in alloys of very unlike anions, whose highest, partly localised level lay up to 0.18 above it. The small cell also mixes the valleys, so the conduction edge can lie 0.3 eV above the cell's lowest level, and is then uncertain by about 0.1.", "definition": "A barrier is the step in energy that a carrier meets in passing from the first layer into the second, as the mean of the superlattice's two interfaces. For electrons it is the second layer's conduction edge less the first's, and for holes the first layer's valence edge less the second's.", "barriers_eV": {"HSE06": {"electrons": -0.22, "holes": 1.45}, "HSE06 with spin–orbit coupling": {"electrons": -0.22, "holes": 1.536}}, "alignment_as_calculated": "of type II, with electrons in the second layer and holes in the first, whose edges lie 0.48 eV apart (within the method's error of touching), though its smaller barrier is near enough to zero for the method's error to change the type", "first_layer": {"material": "Ge", "cell": "four atoms", "unstrained_a_by_Vegards_law_A": 5.65, "mean_strain_in_plane_percent": -0.23, "strain_along_growth_axis_percent": 0.13, "mean_tensile_stress_in_plane_GPa": -0.5, "mean_bond_lengths_A": {"Ge–Ge": 2.444}, "band_gap_eV": {"HSE06": 0.794, "HSE06 with spin–orbit coupling": 0.698}, "HSE06_valleys_above_conduction_edge_eV": {"L": [0.04, 0.04, -0.0, -0.0], "Γ": [0.13], "Δ": [0.25, 0.25, 0.23], "X": [0.45, 0.45, 0.4]}, "r2SCAN_splitting_of_top_two_valence_bands_eV": 0.019, "structure_before_relaxing": {"cell_A": [[3.986, 0.0, 0.0], [0.0, 5.637, 0.0], [0.0, 0.0, 4.001]], "symbols": ["Ge", "Ge", "Ge", "Ge"], "positions_A": [[0.0, 0.0, 1.0], [0.0, 1.409, 3.001], [1.993, 2.818, 3.001], [1.993, 4.228, 1.0]]}, "structure_after_relaxing": {"cell_A": [[3.986, 0.0, 0.0], [0.0, 5.637, 0.0], [0.0, 0.0, 4.0]], "symbols": ["Ge", "Ge", "Ge", "Ge"], "positions_A": [[-0.0, 0.001, 1.0], [0.0, 1.408, 3.0], [1.993, 2.82, 3.0], [1.993, 4.227, 1.0]]}}, "second_layer": {"material": "AlAs0.1875P0.8125", "cell": "one special quasirandom structure of 32 atoms", "unstrained_a_by_Vegards_law_A": 5.501, "mean_strain_in_plane_percent": 2.47, "strain_along_growth_axis_percent": -1.35, "mean_tensile_stress_in_plane_GPa": 4.4, "mean_bond_lengths_A": {"Al–As": 2.46, "Al–P": 2.4}, "band_gap_eV": {"HSE06": 2.024, "HSE06 with spin–orbit coupling": 2.014}, "HSE06_valleys_above_conduction_edge_eV": {"X": [0.0, 0.01, 0.03], "Δ": [0.15, 0.16, 0.17], "L": [0.93, 0.93, 1.22, 1.22], "Γ": [1.3]}, "splitting_of_top_two_valence_bands_from_its_parents_under_this_strain_eV": 0.253, "small_cells_own_highest_level_above_the_valence_edge_eV": 0.009, "structure_before_relaxing": {"cell_A": [[7.972, 0.0, 0.0], [0.0, 11.274, 0.0], [0.0, 0.0, 7.666]], "symbols": ["Al", "As", "Al", "As", "Al", "P", "Al", "P", "Al", "As", "Al", "P", "Al", "P", "Al", "P", "Al", "P", "Al", "P", "Al", "P", "Al", "P", "Al", "P", "Al", "P", "Al", "P", "Al", "P"], "positions_A": [[0.0, 0.0, 0.958], [0.0, 1.409, 2.875], [1.993, 2.818, 2.875], [1.993, 4.228, 0.958], [0.0, 0.0, 4.792], [0.0, 1.409, 6.708], [1.993, 2.818, 6.708], [1.993, 4.228, 4.792], [0.0, 5.637, 0.958], [0.0, 7.046, 2.875], [1.993, 8.456, 2.875], [1.993, 9.865, 0.958], [0.0, 5.637, 4.792], [0.0, 7.046, 6.708], [1.993, 8.456, 6.708], [1.993, 9.865, 4.792], [3.986, 0.0, 0.958], [3.986, 1.409, 2.875], [5.979, 2.818, 2.875], [5.979, 4.228, 0.958], [3.986, 0.0, 4.792], [3.986, 1.409, 6.708], [5.979, 2.818, 6.708], [5.979, 4.228, 4.792], [3.986, 5.637, 0.958], [3.986, 7.046, 2.875], [5.979, 8.456, 2.875], [5.979, 9.865, 0.958], [3.986, 5.637, 4.792], [3.986, 7.046, 6.708], [5.979, 8.456, 6.708], [5.979, 9.865, 4.792]]}, "structure_after_relaxing": {"cell_A": [[7.972, 0.0, 0.0], [0.0, 11.274, 0.0], [0.0, 0.0, 7.674]], "symbols": ["Al", "As", "Al", "As", "Al", "P", "Al", "P", "Al", "As", "Al", "P", "Al", "P", "Al", "P", "Al", "P", "Al", "P", "Al", "P", "Al", "P", "Al", "P", "Al", "P", "Al", "P", "Al", "P"], "positions_A": [[-0.0, -0.049, 0.92], [-0.007, 1.415, 2.883], [2.036, 2.803, 2.919], [2.006, 4.245, 0.946], [-0.006, -0.057, 4.835], [-0.007, 1.409, 6.709], [2.0, 2.759, 6.677], [2.007, 4.24, 4.812], [-0.044, 5.625, 0.919], [-0.006, 7.074, 2.886], [2.035, 8.477, 2.878], [2.007, 9.878, 0.945], [-0.001, 5.589, 4.835], [-0.007, 7.069, 6.706], [2.001, 8.434, 6.715], [2.007, 9.877, 4.81], [3.986, -0.006, 0.95], [3.994, 1.41, 2.884], [5.937, 2.839, 2.88], [5.963, 4.24, 0.945], [3.993, -0.013, 4.806], [3.993, 1.412, 6.709], [5.97, 2.795, 6.712], [5.965, 4.241, 4.811], [4.027, 5.67, 0.951], [3.993, 7.071, 2.886], [5.937, 8.486, 2.884], [5.965, 9.878, 0.945], [3.988, 5.633, 4.806], [3.993, 7.073, 6.707], [5.971, 8.442, 6.708], [5.965, 9.879, 4.811]]}}, "superlattice_before_relaxing": {"cell_A": [[7.972, 0.0, 0.0], [0.0, 11.274, 0.0], [0.0, 0.0, 31.35]], "symbols": ["Ge", "Ge", "Ge", "Ge", "Ge", "Ge", "Ge", "Ge", "Ge", "Ge", "Ge", "Ge", "Ge", "Ge", "Ge", "Ge", "Ge", "Ge", "Ge", "Ge", "Ge", "Ge", "Ge", "Ge", "Ge", "Ge", "Ge", "Ge", "Ge", "Ge", "Ge", "Ge", "Ge", "Ge", "Ge", "Ge", "Ge", "Ge", "Ge", "Ge", "Ge", "Ge", "Ge", "Ge", "Ge", "Ge", "Ge", "Ge", "Ge", "Ge", "Ge", "Ge", "Ge", "Ge", "Ge", "Ge", "Ge", "Ge", "Ge", "Ge", "Ge", "Ge", "Ge", "Ge", "Al", "As", "Al", "As", "Al", "P", "Al", "P", "Al", "As", "Al", "P", "Al", "P", "Al", "P", "Al", "P", "Al", "P", "Al", "P", "Al", "P", "Al", "P", "Al", "P", "Al", "P", "Al", "P", "Al", "As", "Al", "As", "Al", "P", "Al", "P", "Al", "As", "Al", "P", "Al", "P", "Al", "P", "Al", "P", "Al", "P", "Al", "P", "Al", "P", "Al", "P", "Al", "P", "Al", "P", "Al", "P"], "positions_A": [[0.0, 0.001, 1.0], [0.0, 1.408, 3.0], [1.993, 2.82, 3.0], [1.993, 4.227, 1.0], [0.0, 0.001, 5.001], [0.0, 1.408, 7.001], [1.993, 2.82, 7.001], [1.993, 4.227, 5.001], [0.0, 0.001, 9.001], [0.0, 1.408, 11.001], [1.993, 2.82, 11.001], [1.993, 4.227, 9.001], [0.0, 0.001, 13.002], [0.0, 1.408, 15.002], [1.993, 2.82, 15.002], [1.993, 4.227, 13.002], [0.0, 5.638, 1.0], [0.0, 7.045, 3.0], [1.993, 8.457, 3.0], [1.993, 9.864, 1.0], [0.0, 5.638, 5.001], [0.0, 7.045, 7.001], [1.993, 8.457, 7.001], [1.993, 9.864, 5.001], [0.0, 5.638, 9.001], [0.0, 7.045, 11.001], [1.993, 8.457, 11.001], [1.993, 9.864, 9.001], [0.0, 5.638, 13.002], [0.0, 7.045, 15.002], [1.993, 8.457, 15.002], [1.993, 9.864, 13.002], [3.986, 0.001, 1.0], [3.986, 1.408, 3.0], [5.979, 2.82, 3.0], [5.979, 4.227, 1.0], [3.986, 0.001, 5.001], [3.986, 1.408, 7.001], [5.979, 2.82, 7.001], [5.979, 4.227, 5.001], [3.986, 0.001, 9.001], [3.986, 1.408, 11.001], [5.979, 2.82, 11.001], [5.979, 4.227, 9.001], [3.986, 0.001, 13.002], [3.986, 1.408, 15.002], [5.979, 2.82, 15.002], [5.979, 4.227, 13.002], [3.986, 5.638, 1.0], [3.986, 7.045, 3.0], [5.979, 8.457, 3.0], [5.979, 9.864, 1.0], [3.986, 5.638, 5.001], [3.986, 7.045, 7.001], [5.979, 8.457, 7.001], [5.979, 9.864, 5.001], [3.986, 5.638, 9.001], [3.986, 7.045, 11.001], [5.979, 8.457, 11.001], [5.979, 9.864, 9.001], [3.986, 5.638, 13.002], [3.986, 7.045, 15.002], [5.979, 8.457, 15.002], [5.979, 9.864, 13.002], [-0.0, 11.225, 16.922], [7.965, 1.415, 18.885], [2.036, 2.803, 18.921], [2.006, 4.245, 16.948], [7.966, 11.217, 20.837], [7.965, 1.409, 22.711], [2.0, 2.759, 22.679], [2.007, 4.24, 20.814], [7.928, 5.625, 16.921], [7.966, 7.074, 18.888], [2.035, 8.477, 18.88], [2.007, 9.878, 16.947], [7.971, 5.589, 20.837], [7.965, 7.069, 22.708], [2.001, 8.434, 22.717], [2.007, 9.877, 20.812], [3.986, 11.268, 16.952], [3.994, 1.41, 18.886], [5.937, 2.839, 18.882], [5.963, 4.24, 16.947], [3.993, 11.261, 20.808], [3.993, 1.412, 22.711], [5.97, 2.795, 22.714], [5.965, 4.241, 20.813], [4.027, 5.67, 16.953], [3.993, 7.071, 18.888], [5.937, 8.486, 18.886], [5.965, 9.878, 16.947], [3.988, 5.633, 20.808], [3.993, 7.073, 22.709], [5.971, 8.442, 22.71], [5.965, 9.879, 20.813], [-0.0, 11.225, 24.596], [7.965, 1.415, 26.559], [2.036, 2.803, 26.595], [2.006, 4.245, 24.622], [7.966, 11.217, 28.511], [7.965, 1.409, 30.385], [2.0, 2.759, 30.353], [2.007, 4.24, 28.488], [7.928, 5.625, 24.595], [7.966, 7.074, 26.562], [2.035, 8.477, 26.554], [2.007, 9.878, 24.621], [7.971, 5.589, 28.512], [7.965, 7.069, 30.382], [2.001, 8.434, 30.391], [2.007, 9.877, 28.487], [3.986, 11.268, 24.626], [3.994, 1.41, 26.56], [5.937, 2.839, 26.556], [5.963, 4.24, 24.621], [3.993, 11.261, 28.482], [3.993, 1.412, 30.385], [5.97, 2.795, 30.388], [5.965, 4.241, 28.487], [4.027, 5.67, 24.627], [3.993, 7.071, 26.563], [5.937, 8.486, 26.56], [5.965, 9.878, 24.621], [3.988, 5.633, 28.482], [3.993, 7.073, 30.383], [5.971, 8.442, 30.384], [5.965, 9.879, 28.487]]}, "superlattice_after_relaxing": {"cell_A": [[7.972, 0.0, 0.0], [0.0, 11.274, 0.0], [0.0, 0.0, 31.35]], "symbols": ["Ge", "Ge", "Ge", "Ge", "Ge", "Ge", "Ge", "Ge", "Ge", "Ge", "Ge", "Ge", "Ge", "Ge", "Ge", "Ge", "Ge", "Ge", "Ge", "Ge", "Ge", "Ge", "Ge", "Ge", "Ge", "Ge", "Ge", "Ge", "Ge", "Ge", "Ge", "Ge", "Ge", "Ge", "Ge", "Ge", "Ge", "Ge", "Ge", "Ge", "Ge", "Ge", "Ge", "Ge", "Ge", "Ge", "Ge", "Ge", "Ge", "Ge", "Ge", "Ge", "Ge", "Ge", "Ge", "Ge", "Ge", "Ge", "Ge", "Ge", "Ge", "Ge", "Ge", "Ge", "Al", "As", "Al", "As", "Al", "P", "Al", "P", "Al", "As", "Al", "P", "Al", "P", "Al", "P", "Al", "P", "Al", "P", "Al", "P", "Al", "P", "Al", "P", "Al", "P", "Al", "P", "Al", "P", "Al", "As", "Al", "As", "Al", "P", "Al", "P", "Al", "As", "Al", "P", "Al", "P", "Al", "P", "Al", "P", "Al", "P", "Al", "P", "Al", "P", "Al", "P", "Al", "P", "Al", "P", "Al", "P"], "positions_A": [[-0.0, 0.046, 1.009], [0.0, 1.518, 2.974], [1.993, 2.937, 2.998], [1.99, 4.25, 0.942], [-0.0, 0.101, 4.975], [-0.0, 1.506, 6.979], [1.993, 2.919, 6.999], [1.993, 4.325, 5.002], [-0.001, 0.102, 8.981], [0.001, 1.511, 10.976], [1.993, 2.926, 11.0], [1.993, 4.327, 8.997], [-0.003, 0.121, 12.977], [-0.005, 1.422, 15.037], [1.996, 2.83, 14.94], [1.99, 4.335, 13.005], [0.001, 5.683, 1.01], [-0.0, 7.156, 2.974], [1.993, 8.574, 2.994], [1.99, 9.886, 0.934], [-0.0, 5.739, 4.975], [-0.0, 7.145, 6.979], [1.993, 8.558, 7.004], [1.993, 9.962, 5.002], [0.0, 5.739, 8.98], [0.001, 7.142, 10.98], [1.993, 8.557, 11.017], [1.993, 9.962, 9.009], [0.0, 5.761, 12.988], [-0.011, 7.085, 15.04], [1.996, 8.502, 14.997], [1.99, 9.974, 13.023], [3.986, 0.039, 1.001], [3.986, 1.516, 2.967], [5.979, 2.936, 2.994], [5.982, 4.25, 0.935], [3.986, 0.102, 4.973], [3.986, 1.506, 6.979], [5.979, 2.92, 7.003], [5.978, 4.325, 5.001], [3.986, 0.103, 8.984], [3.984, 1.51, 10.984], [5.979, 2.923, 11.015], [5.978, 4.326, 9.007], [3.989, 0.114, 12.985], [3.991, 1.425, 15.039], [5.975, 2.862, 14.992], [5.981, 4.338, 13.024], [3.985, 5.676, 1.002], [3.986, 7.154, 2.967], [5.979, 8.574, 2.995], [5.982, 9.886, 0.936], [3.986, 5.74, 4.973], [3.986, 7.145, 6.98], [5.979, 8.558, 7.002], [5.978, 9.962, 5.001], [3.986, 5.74, 8.983], [3.985, 7.141, 10.988], [5.979, 8.553, 11.01], [5.978, 9.962, 9.006], [3.985, 5.753, 12.997], [3.996, 7.088, 15.042], [5.975, 8.521, 14.98], [5.981, 9.977, 13.006], [0.0, 11.141, 16.955], [7.965, 1.323, 18.922], [2.037, 2.696, 18.935], [2.008, 4.183, 16.988], [7.967, 11.128, 20.864], [7.965, 1.324, 22.732], [2.0, 2.673, 22.685], [2.007, 4.153, 20.818], [7.92, 5.542, 16.958], [7.966, 6.984, 18.927], [2.036, 8.373, 18.896], [2.009, 9.809, 16.988], [7.97, 5.5, 20.865], [7.965, 6.983, 22.73], [2.0, 8.347, 22.72], [2.007, 9.79, 20.818], [3.986, 11.195, 16.995], [3.995, 1.318, 18.934], [5.936, 2.732, 18.901], [5.961, 4.165, 16.99], [3.992, 11.169, 20.839], [3.993, 1.328, 22.732], [5.971, 2.708, 22.718], [5.966, 4.154, 20.819], [4.035, 5.598, 16.999], [3.993, 6.981, 18.938], [5.937, 8.382, 18.901], [5.963, 9.81, 16.985], [3.988, 5.542, 20.839], [3.993, 6.987, 22.73], [5.972, 8.355, 22.714], [5.966, 9.793, 20.818], [0.0, 11.14, 24.613], [7.964, 1.327, 26.58], [2.037, 2.71, 26.591], [2.006, 4.159, 24.625], [7.969, 11.111, 28.523], [7.973, 1.345, 30.37], [1.996, 2.711, 30.365], [2.01, 4.15, 28.471], [7.929, 5.54, 24.614], [7.966, 6.99, 26.582], [2.036, 8.389, 26.538], [2.007, 9.794, 24.614], [7.971, 5.478, 28.516], [7.973, 6.978, 30.368], [1.996, 8.346, 30.35], [2.01, 9.788, 28.453], [3.986, 11.181, 24.639], [3.995, 1.322, 26.571], [5.936, 2.747, 26.54], [5.964, 4.156, 24.615], [3.989, 11.162, 28.487], [3.985, 1.351, 30.368], [5.976, 2.712, 30.35], [5.963, 4.151, 28.451], [4.028, 5.582, 24.641], [3.994, 6.987, 26.572], [5.937, 8.4, 26.549], [5.966, 9.794, 24.617], [3.987, 5.531, 28.479], [3.985, 6.985, 30.366], [5.976, 8.343, 30.356], [5.963, 9.788, 28.467]]}, "run_times": ["r²SCAN+rVV10 relaxation of a strained layer in VASP, 2 runs (4 to 32 atoms): 129 to 554 s each on 16 vCPUs (AMD EPYC).", "r²SCAN and HSE06 levels of a strained layer in VASP, 2 runs (4 to 32 atoms): 336 to 434 s each on 16 vCPUs (AMD EPYC).", "r²SCAN levels of a strained layer, without and with spin–orbit coupling, in VASP, 2 runs (4 to 32 atoms): 48 to 266 s each on 16 vCPUs (AMD EPYC).", "r²SCAN relaxation of the superlattice in VASP (128 atoms): 1,345 s on 60 vCPUs (Intel Xeon)."]}